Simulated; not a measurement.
{"fragment": "cyclo[CCHCH2CH2CHCHCHCH]", "formula": "C8H9", "face": "IrSi(011)", "about": "Part of a network of reactions for the thermal atomic layer deposition of IrSi on itself. The slab was cut from the crystal at rev-vdW-DF2's lattice (a = 5.556, b = 3.295, c = 6.265 Å), and is 7.4 Å thick, with its lowest 50% of atoms held and Si outermost. In rev-vdW-DF2 it had the lowest surface energy, by only 1 to 3%, of 38 endings of 9 low-index faces that aren't polar, each in its smallest cell, at chemical potentials midway between those of the film's equilibria with its two neighbouring solids. In rev-vdW-DF2's tests of this slab with Cl, CO and an adatom, a finer k-mesh than the energies' moved an energy of adsorption by up to 0.03 eV (1.6%), and more held layers by 0.07 eV (4.1%), where the percentages are of those energies' mean size.", "method": "Plane-wave PAW DFT. rev-vdW-DF2 made the structures and vibrations, from starts that learned potentials proposed, and r²SCAN+rVV10, optB88-vdW and RPBE are single points on those structures. optB88-vdW is close kin to rev-vdW-DF2, so their agreement shows little, and RPBE has no dispersion, so it binds large fragments too weakly. A star marks what is adsorbed. Each fragment is alone in its cell on a clean face, where a film that grows is crowded and rough. Energies are electronic, with no zero-point energy unless they say so. The slab is Ir48Si48, with its lowest 48 atoms held, in a cell of 1.57 nm² by 25 Å, with a dipole correction. Its k-mesh is 2×2 shifted for structures and 2×2 shifted for energies, which are extrapolated from a Gaussian smearing of 0.2 eV. Each energy had a search for lower electronic states. rev-vdW-DF2's also tested for a magnet, and the other methods have spin only where it found one. Free molecules and solids were relaxed in rev-vdW-DF2 too, in cells and meshes of their own, and each method has one cutoff for them and the slab. Atoms count as bonded within 1.22 times the sum of their covalent radii plus 0.1 Å, and hollows of different stacking aren't told apart. Wavenumbers are with the slab held still, so by the reduced mass the stretch of a bond to one of its atoms is too low, by up to about half where that atom is much the lighter.", "search": "The learned potential PET-MAD relaxed 112 starts, which were made by docking it at random sites. It then tried 96 changes to the lowest. Another learned potential relaxed 144 more starts. DFT relaxed 5 of the proposed structures.", "known_errors": ["Against 9 binding energies of H, O and small molecules on Ru, Rh and Ir, derived from measurements, the mean absolute error was 0.33 eV (29% of the mean size) in rev-vdW-DF2, 0.49 (43%) in r²SCAN+rVV10, 0.33 (29%) in optB88-vdW and 0.29 (25%) in RPBE. In rev-vdW-DF2, all of them were too strong. RPBE's error is mostly that of NH₃ and two alkanes, which it binds too weakly or not at all. In rev-vdW-DF2, 7 differences between them of over 0.2 eV (0.61 on average) were 25% off, and 100% had the right sign. So rev-vdW-DF2 missed our pass mark (0.2 eV and 25%, with differences under 50% off and 85% right in sign). Trends between faces are barely tested. No measured case had a halogen, a precursor or a large ligand, or was on Mo or a compound.", "A random 75 early fragments were searched again, about three times as hard and from another seed. In rev-vdW-DF2 that found a state over 0.1 eV lower (3% of a mean formation energy) in 6 of them, by at most 0.8 eV. The larger ones among them had had about 50 to 65 starts on PET-MAD, where later ones have 112."], "first_starts_that_became_something_else_on_PET-MAD": {"[CH]1[CH][C]2[CH][CH2][CH2][CH]2[CH]1*": 4, "cyclo[CCCH2CH2CHCHCHCH]* + H*": 2, "[C]1[CH][CH2][CH2][CH]2[CH][CH]2[CH]1*": 1, "cyclo[CCHCHCH2CH2CHCHCH]*": 1, "others": 1}, "formation_energy_eV": {"reaction": "8 CH4(g) → cyclo[CCHCH2CH2CHCHCHCH]* + 11.5 H2(g)", "rev-vdW-DF2": 7.85, "r²SCAN+rVV10": 8.77, "optB88-vdW": 7.96, "RPBE": 10.62, "range": "2.77 eV, 31% of their mean size (0.92 eV without RPBE)", "signs": "agree"}, "in_rev-vdW-DF2": {"bonded": "C to 2 Ir; C to 1 Ir (×3); C to 1 Si (×2)", "bonds_to_the_slab_Å": {"C1–Ir(s)": [2.08, 2.15], "C2–Ir(s)": [2.31], "C4–Ir(s)": [2.34], "C6–Ir(s)": [2.4], "C8–Si(s)": [1.9], "C16–Si(s)": [1.94]}, "own_bonds_Å": {"C1–C2": 1.43, "C2–C4": 1.49, "C4–C6": 1.42, "C6–C8": 1.52, "C8–C10": 1.55, "C10–C13": 1.54, "C1–C16": 1.52, "C13–C16": 1.54}, "bader_charge_e": -1.41, "bader_charges_e": {"C1": -0.23, "C2": -0.08, "C4": -0.07, "C6": -0.08, "C8": -0.6, "C10": 0.05, "C13": 0.06, "C16": -0.57}, "work_function_eV": {"clean": 4.95, "with_it": 4.36}, "d_band_centre_of_the_bonded_atoms_when_clean_eV": -2.12, "largest_move_of_a_slab_atom_Å": 0.39, "poses_and_their_eV_above_it_on_the_structures_mesh": [["C to 2 Ir; C to 1 Ir (×3); C to 1 Si (×2)", 0.0], ["C to 1 Ir; C to 1 Si (×2)", 0.0], ["C to 1 Si (×2); C to 1 Ir", 0.06]], "structure_Å": "C1 0.00 0.00 0.89; C2 -0.09 1.27 1.52; H3 -0.66 1.31 2.46; C4 1.06 2.22 1.56; H5 0.82 3.25 1.85; C6 2.35 1.79 1.97; H7 2.94 2.57 2.46; C8 2.93 0.39 2.04; H9 3.97 0.53 2.40; C10 2.36 -0.78 2.87; H11 2.89 -1.68 2.50; H12 2.70 -0.65 3.92; C13 0.86 -1.11 2.97; H14 0.36 -0.33 3.57; H15 0.78 -2.04 3.56; C16 0.03 -1.30 1.68; H17 -0.98 -1.64 1.97; Ir(s) 0.88 -0.09 -1.00; Ir(s) -1.57 0.97 -0.23; Ir(s) 2.42 2.48 -0.33; Si(s) 3.16 0.16 0.16; Si(s) 0.63 -2.35 0.18"}, "run_times": ["a search for a fragment's poses with the learned potential PET-MAD (113 atoms): 752 s on 16 vCPUs (AMD EPYC).", "relaxations with a learned potential, and not DFT (113 atoms): 15 s on one shared H100.", "rev-vdW-DF2 relaxation of a slab, 6 runs (96 to 113 atoms): 55 to 385 s each on 16 vCPUs (AMD EPYC, Intel Xeon).", "rev-vdW-DF2 single point on a slab, with a search for lower electronic states, 4 runs (96 to 113 atoms): 29 to 293 s each on 16 vCPUs (AMD EPYC).", "r²SCAN+rVV10 single point on a slab, with a search for lower electronic states, 2 runs (96 to 113 atoms): 116 to 559 s each on 16 vCPUs (AMD EPYC, Intel Xeon).", "optB88-vdW single point on a slab, with a search for lower electronic states, 2 runs (96 to 113 atoms): 31 to 44 s each on 16 vCPUs (AMD EPYC).", "RPBE single point on a slab, with a search for lower electronic states, 2 runs (96 to 113 atoms): 21 to 51 s each on 16 vCPUs (AMD EPYC, Intel Xeon).", "rev-vdW-DF2 force constants of an adsorbate by finite differences in the DFT code, 3 runs (113 atoms): 861 to 1,561 s each on 16 vCPUs (AMD EPYC, Intel Xeon)."]}